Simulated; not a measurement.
{"formula": "Ti4N3", "space_group": "Cmmm", "property": "shifts of the vibrations at Γ with pressure", "method": {"name": "harmonic modes at Γ, from force constants by perturbation theory in r²SCAN, in cells with 2% less and more volume, with the shape and atoms relaxed", "program": "The DFT code, with our own scripts for the modes and their slopes", "known_error": "In our only test on a metal, Sb, the slope was nearly twice the measured one, while in 14 insulators without moments, half of 62 measured slopes, all under 10 cm⁻¹ per GPa, were met within 0.4."}, "notes": ["A Grüneisen parameter is −d ln ν/d ln V, and a slope is that times the frequency over the bulk modulus, both at zero pressure and 0 K.", "In our tests on 20 non-magnetic metals in r²SCAN, 1.5 times the k-points along each axis changed the highest line's Grüneisen parameter by 3% or less in 18, and by 10 and 14% in the other two.", "In our tests, two codes' Grüneisen parameters differed by up to 0.15 for lines above 170 cm⁻¹, and mostly by up to 0.4 for those from 90 to 150, and none under 90 was compared.", "The k-points can move a metal's low modes far: in our tests a denser mesh raised one by half in one metal, and made a large imaginary one real in another."], "caution": "Some of these results are doubtful; see the notes after them.", "values": {"highest_mode_slope_cm-1_per_GPa": 3.5, "highest_mode_gruneisen_parameter": 1.34, "least_gruneisen_parameter_of_modes_from_50_cm-1": 0.72, "modes": [{"frequency_cm-1": 221, "symmetry": "B3g", "allowed_in": "Raman", "gruneisen_parameter": 2.89, "slope_cm-1_per_GPa": 2.7, "kinetic_energy_and_motion": "Ti 100%"}, {"frequency_cm-1": 221, "symmetry": "B1g", "allowed_in": "Raman", "gruneisen_parameter": 3.08, "slope_cm-1_per_GPa": 2.9, "kinetic_energy_and_motion": "Ti 100%"}, {"frequency_cm-1": 247, "symmetry": "Ag", "allowed_in": "Raman", "gruneisen_parameter": 0.85, "slope_cm-1_per_GPa": 0.9, "kinetic_energy_and_motion": "Ti 100%"}, {"frequency_cm-1": 254, "symmetry": "B2g", "allowed_in": "Raman", "gruneisen_parameter": 1.03, "slope_cm-1_per_GPa": 1.1, "kinetic_energy_and_motion": "Ti 100%"}, {"frequency_cm-1": 278, "symmetry": "B3u", "allowed_in": "infrared", "gruneisen_parameter": 0.98, "slope_cm-1_per_GPa": 1.1, "kinetic_energy_and_motion": "Ti 94%"}, {"frequency_cm-1": 283, "symmetry": "B1u", "allowed_in": "infrared", "gruneisen_parameter": 0.88, "slope_cm-1_per_GPa": 1.1, "kinetic_energy_and_motion": "Ti 94%"}, {"frequency_cm-1": 304, "symmetry": "B2u", "allowed_in": "infrared", "gruneisen_parameter": 0.72, "slope_cm-1_per_GPa": 0.9, "kinetic_energy_and_motion": "Ti 84%, N 16%"}, {"frequency_cm-1": 356, "symmetry": "Ag", "allowed_in": "Raman", "gruneisen_parameter": 1.45, "slope_cm-1_per_GPa": 2.2, "kinetic_energy_and_motion": "Ti 100%"}, {"frequency_cm-1": 391, "symmetry": "B1g", "allowed_in": "Raman", "gruneisen_parameter": 1.69, "slope_cm-1_per_GPa": 2.8, "kinetic_energy_and_motion": "Ti 100%"}, {"frequency_cm-1": 491, "symmetry": "B3u", "allowed_in": "infrared", "gruneisen_parameter": 2.0, "slope_cm-1_per_GPa": 4.1, "kinetic_energy_and_motion": "N 92%; stretches Ti–N"}, {"frequency_cm-1": 503, "symmetry": "B2u", "allowed_in": "infrared", "gruneisen_parameter": 2.14, "slope_cm-1_per_GPa": 4.5, "kinetic_energy_and_motion": "N 76%, Ti 24%; stretches Ti–N"}, {"frequency_cm-1": 540, "symmetry": "B1u", "allowed_in": "infrared", "gruneisen_parameter": 2.1, "slope_cm-1_per_GPa": 4.8, "kinetic_energy_and_motion": "N 85%; stretches Ti–N"}, {"frequency_cm-1": 550, "symmetry": "Au", "allowed_in": "neither Raman nor infrared", "gruneisen_parameter": 1.71, "slope_cm-1_per_GPa": 3.9, "kinetic_energy_and_motion": "N 100%; stretches Ti–N"}, {"frequency_cm-1": 559, "symmetry": "B3u", "allowed_in": "infrared", "gruneisen_parameter": 1.27, "slope_cm-1_per_GPa": 3.0, "kinetic_energy_and_motion": "N 89%; stretches Ti–N"}, {"frequency_cm-1": 598, "symmetry": "B3u", "allowed_in": "infrared", "gruneisen_parameter": 1.5, "slope_cm-1_per_GPa": 3.8, "kinetic_energy_and_motion": "N 95%; stretches Ti–N"}, {"frequency_cm-1": 615, "symmetry": "B2u", "allowed_in": "infrared", "gruneisen_parameter": 1.38, "slope_cm-1_per_GPa": 3.5, "kinetic_energy_and_motion": "N 92%; stretches Ti–N"}, {"frequency_cm-1": 626, "symmetry": "B1u", "allowed_in": "infrared", "gruneisen_parameter": 1.16, "slope_cm-1_per_GPa": 3.0, "kinetic_energy_and_motion": "N 90%; stretches Ti–N"}, {"frequency_cm-1": 630, "symmetry": "B2u", "allowed_in": "infrared", "gruneisen_parameter": 1.34, "slope_cm-1_per_GPa": 3.5, "kinetic_energy_and_motion": "N 98%; stretches Ti–N"}], "bulk_modulus_GPa": 239, "percent_change_of_axes_for_1_percent_of_volume": {"a": 0.38, "b": 0.29, "c": 0.34}}, "structure": {"cell": {"a": 5.959, "b": 8.399, "c": 2.999}, "sites": [["Ti", "4g", 0.2607, 0, 0], ["Ti", "4j", 0, 0.2551, 0.5], ["N", "2c", 0.5, 0, 0.5], ["N", "4e", 0.25, 0.25, 0]], "relaxed_in": "r²SCAN", "starting_structure": "a calculated one from the Alexandria database"}, "ground_state": {"method": "r²SCAN", "program": "dft", "energy_above_hull_meV_per_atom": 14, "magnetic_order": "none"}, "notes_on_the_results": {"notes": ["If it's really a metal, free electrons largely hide the infrared lines.", "A separate calculation of its harmonic spectrum, by frozen waves, found no imaginary mode at its own wavevectors."]}, "run_times": {"this_property": ["r²SCAN relaxation in a fixed cell, 6 runs (7 atoms, 1,152 k-points): from 6 s (1 step) to 15 s (2 steps) on 16 vCPUs, summing to 58 s.", "r²SCAN DFPT Γ-point phonons with their ground state, 3 runs (7 atoms, 1,152 k-points): 3.6 to 5.8 min each on 16 vCPUs (AMD EPYC), summing to 14 min.", "Together these used 4.0 vCPU-hours."]}}